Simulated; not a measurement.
{"formula": "Fr2LiCoF6", "space_group": "C2/m", "property": "refractive index and optical absorption", "method": {"name": "r²SCAN+U by independent particles, moved to HSE06's gap, without excitons, local fields, phonons or spin–orbit coupling", "program": "dft", "known_error": "We have no test on magnets, and in our tests on 54 other crystals with direct gaps over 1.2 eV, it missed the refractive index measured below the gap by 3% on average."}, "notes": ["In a magnet one shift for all transitions is crude, and those within an ion's own shell, which colour many such crystals, are missing.", "Spin–orbit coupling, which is left out, narrows the band gap by an estimated 0.07 eV, and may move the onsets by as much.", "The onsets share the error of HSE06's gap. In our tests on 44 magnetic insulators of 3d metals, HSE06 missed the measured gap, mostly an edge of absorption, by 0.7 eV on average, and was usually too wide.", "The remaining notes are on the crystal's structure and ground state.", "Nearly all the compounds of Fr from which the hull is built are copies of like elements' compounds, so a missing competing phase is likelier than usual.", "In our tests on five chlorides and bromides, the gap in r²SCAN with a U was up to 1.5 eV too narrow. We have tested no fluoride, whose gap may be several eV too narrow.", "r²SCAN+U can choose the wrong magnetic order, or give one to a crystal that really has none.", "With a U, an order of the d orbitals can distort a crystal far more than it really does."], "caution": "The crystal's structure or ground state is in some doubt; see the notes after the results.", "values": {"refractive_index_at_long_wavelengths": 1.59, "electronic_permittivity": 2.51, "refractive_index_at_589_nm": 1.6, "refractive_index_at_589_nm_by_polarisation": {"at 28° from c": 1.59, "along b": 1.6, "at 47° from a": 1.62}, "birefringence_at_long_wavelengths": 0.032, "birefringence_at_589_nm": 0.036, "abbe_number": 46, "onset_of_direct_absorption_at_1_per_μm_eV": 4.75, "onset_above_band_gap_eV": 0.74, "onset_of_direct_absorption_at_10_per_μm_eV": 5.14, "direct_absorption_at_589_nm_per_μm": 0, "efficiency_of_an_ideal_solar_cell_0.5_μm_thick_by_direct_absorption_percent": 0.0}, "structure": {"cell": {"a": 11.562, "b": 6.064, "c": 10.391, "beta": 108.44}, "sites": [["Fr", "4i", 0.1385, 0, 0.3867], ["Fr", "4i", 0.2694, 0, 0.854], ["Li", "4i", 0.4599, 0, 0.221], ["Co", "2a", 0, 0, 0], ["Co", "2d", 0, 0.5, 0.5], ["F", "4i", 0.1643, 0, 0.0977], ["F", "4i", 0.3986, 0, 0.6215], ["F", "8j", 0.0306, 0.2386, 0.8822], ["F", "8j", 0.098, 0.2896, 0.622]], "relaxed_in": "r²SCAN+U (U = 2.3 eV on Co)", "starting_structure": "a guess, made by putting other elements into another crystal's structure, with its cell estimated from like compounds, by learned potentials and a fit to DFT's volumes"}, "ground_state": {"method": "r²SCAN+U", "program": "dft", "energy_above_hull_meV_per_atom": 10, "magnetic_order": "ferrimagnetic", "kind_of_order_is_decided_in_this_method": false}, "notes_on_the_results": {"notes": ["Every transition is moved up by 1.55 eV, which makes the least direct gap 4.05 eV, as in HSE06. The band gap in HSE06 is 4.01 eV, and without a phonon or the flip of a spin nothing is absorbed between the two.", "The transition across r²SCAN+U's least direct gap, at Γ, is forbidden or nearly so: its Kane energy 2|p|²/m is under 0.01 eV. No transition at that point up to 3.0 eV higher has a mean Kane energy of 1 eV.", "Direct absorption that is under 1 per μm, but can still matter in a thick piece, begins at the least direct gap of 4.05 eV.", "Some polarisation reaches 1 per μm at 4.37 eV, and each has done so by 4.74 eV. But they don't all reach it at once until 4.89 eV.", "Up to 11 eV, the mean ε₂, smoothed by 0.1 eV, has peaks of 0.91 at 5.5 eV, 0.60 at 6.8 eV, 1.9 at 7.6 eV and 0.80 at 8.6 eV.", "The remaining notes are on the crystal's structure and ground state.", "The crystal's relaxation began in space group R-3m with 20 atoms in the primitive cell, and didn't keep that symmetry.", "The magnetic order is undecided, since the lowest states are too close to rank with confidence. Its opposed Co moments are equal, as in an antiferromagnet, and it counts as ferrimagnetic only because no symmetry relates their sites."]}, "run_times": {"this_property": ["HSE06 single point with band energies (20 atoms, 18 k-points, bands at 5 k-points, spin-polarised): 82 s on 32 vCPUs (Intel Xeon).", "r²SCAN+U single point with independent-particle optics, 2 runs (20 atoms, 108 k-points, spin-polarised): 50 s (1 k-point for the optics, 45 empty bands) and 22 min (80 empty bands, k·p interpolation between the k-points) on 16 vCPUs (Intel Xeon).", "Together these used 6.8 vCPU-hours."]}}